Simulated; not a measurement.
{"formula": "Fe3GaAl2", "space_group": "Pmmm", "property": "altermagnetism and spin splitting", "method": {"name": "r²SCAN", "program": "dft", "known_error": "Its classing of a given order agreed with a second analysis for all 137 antiferromagnets in our tests, so it is as sure as the calculated order and structure."}, "notes": ["The remaining notes are on the crystal's structure and ground state.", "r²SCAN puts the magnetic metals Cr, Fe and Co too low in energy beside many of their compounds, so one that has been made can seem unstable, most of all where that element is among its competing phases.", "r²SCAN can give a metal moments that are too large, or that the real one lacks, and can choose the wrong order."], "caution": "The crystal's structure or ground state is in some doubt; see the notes after the results.", "values": {"is_altermagnet": false, "largest_spin_moment_within_a_sphere_μB": 2.3}, "structure": {"cell": {"a": 2.735, "b": 3.383, "c": 8.187}, "sites": [["Fe", "1a", 0, 0, 0], ["Fe", "2q", 0, 0, 0.3342], ["Ga", "1h", 0.5, 0.5, 0.5], ["Al", "2t", 0.5, 0.5, 0.1663]], "relaxed_in": "r²SCAN", "starting_structure": "a calculated one from the Alexandria database"}, "ground_state": {"method": "r²SCAN", "program": "dft", "energy_above_hull_meV_per_atom": 47, "magnetic_order": "antiferromagnetic"}, "notes_on_the_results": {"notes": ["In the calculated order, spins are opposed in all of the Fe2–Fe2 pairs at 2.72 Å and in all of the Fe1–Fe1 pairs at 2.74 Å. An element's sites are numbered as they come in the structure. The real crystal's pattern can be another.", "It isn't an altermagnet, since a translation takes one spin's atoms to the other's, which makes the two spins' bands the same at every k-point. None of the orders that were searched is one.", "The remaining notes are on the crystal's structure and ground state.", "The crystal's relaxation began in space group P4/mmm with 6 atoms in the primitive cell, and didn't keep that symmetry.", "Against the structure on which the magnetic orders were first compared, the lowest one's relaxation strains the crystal by up to 11.8%."]}}